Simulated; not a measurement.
{"formula": "Ca3BN3", "space_group": "P4/mmm", "property": "pair of antisites", "of": {"defect": "B and Ca on each other's sites", "charge": 0}, "method": {"name": "r²SCAN supercell, relaxed in a fixed cell", "program": "dft", "known_error": "It wasn't checked against measurement; in our tests larger cells changed it by up to 0.52 eV, and may change it by more where the two atoms aren't neighbours or leave their sites."}, "notes": ["Only the neutral defect was calculated, though in a crystal with a gap a charged one may cost less.", "An element's sites are numbered in the order in which the structure lists them."], "structure": {"cell": {"a": 3.548, "c": 8.108}, "sites": [["Ca", "1a", 0, 0, 0], ["Ca", "2h", 0.5, 0.5, 0.2771], ["B", "1b", 0, 0, 0.5], ["N", "1c", 0.5, 0.5, 0], ["N", "2g", 0, 0, 0.334]], "relaxed_in": "r²SCAN", "starting_structure": "a measured one from the Crystallography Open Database"}, "values": {"energy_to_exchange_two_nearby_atoms_eV": null}, "ground_state": {"method": "r²SCAN", "program": "dft", "energy_above_hull_meV_per_atom": 0, "magnetic_order": "none"}, "notes_on_the_results": {"notes": ["Its energy isn't settled. A pair that lies 1.33 eV above the cheapest fails a check. The electrons or holes that it frees crowd the bands of so small a supercell, which can make its energy far too high. In a supercell of 70 atoms that repeats every 11.2 Å, the calculation gave 5.94 eV for the exchange of B–Ca1 (4.05 Å). A lone swap's energy in this crystal may be very different, so nothing here counts as a value. A learned potential (PET-OMat) gave DFT its first guess. B–Ca2 (3.09 Å) doesn't count, since on relaxing one of the two atoms goes back to its own site. But the exchange of B–Ca2 (3.09 Å) then leaves another defect, with an atom of B 3.5 Å from the nearest B site. That takes only about 3.2 eV, on the relaxation's k-points and with no further check, so the crystal may disorder more easily than its swap suggests.", "The remaining notes are on the crystal's structure and ground state.", "At its size, the gap in r²SCAN is typically 20 to 40% too narrow, by our tests, and can be under half the real one."]}, "run_times": {"this_property": ["The learned potential PET-OMat, relaxations of a supercell with an antisite pair, 2 runs (70 atoms): 75 s (1 defect position) and 82 s (2 defect positions) on 16 vCPUs.", "r²SCAN relaxation in a fixed cell, 6 runs (70 atoms, 2×2×2 k-mesh): from 29 s (5 steps) to 72 s (16 steps) on 16 vCPUs (AMD EPYC), summing to 4.2 min.", "r²SCAN single point, 8 runs (70 atoms): from 29 s (2×2×2 k-mesh, spin-polarised) to 2.0 min (4×4×4 k-mesh) on 16 vCPUs (AMD EPYC), summing to 7.3 min.", "r²SCAN single point, 2 runs (7 atoms): 3 s (80 k-points) and 6 s (640 k-points) on 4 vCPUs.", "Together these used 3.8 vCPU-hours.", "Its runs, timed or not, include those on the perfect crystal."]}}